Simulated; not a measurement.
{"formula": "Cr2GeTe6", "space_group": "P-31m", "property": "plasma frequency and Fermi velocity", "method": {"name": "r²SCAN+rVV10", "program": "The DFT code and BoltzTraP2 26.3.1", "known_error": "In our tests on 28 metals, its plasma frequencies missed the measured ones by 13% in the median and were mostly too high, most of all in the magnets Fe and FeSn, at 1.7 and 2.6 times the measured."}, "notes": ["BoltzTraP2 interpolated the bands from 988 irreducible k-points. The sums over the Fermi surface are at 300 K, without spin–orbit coupling. The plasma frequency is Drude's, unscreened. All electrons are taken to have one mean free path λ, which isn't calculated. Correlations that make electrons heavier are left out.", "These are the figures of the magnetic order that is given, and can change much with that order.", "The remaining notes are on the crystal's structure and ground state.", "r²SCAN+rVV10 can give a metal moments that are too large, or that the real one lacks, and can choose the wrong order."], "caution": "The crystal's structure or ground state is in some doubt; see the notes after the results.", "values": {"plasma_frequency_eV": 2.46, "rms_fermi_velocity_1e5_m_per_s": 3.57, "resistivity_times_mean_free_path_1e-16_ohm_m2": 31.3, "lowest_plasma_frequency_eV": 2.42, "highest_plasma_frequency_eV": 2.49, "resistivity_times_mean_free_path_along_best_axis_1e-16_ohm_m2": 30.3, "resistivity_times_mean_free_path_along_worst_axis_1e-16_ohm_m2": 33.6}, "structure": {"cell": {"a": 7.002, "c": 5.579}, "sites": [["Cr", "2c", "1/3", "2/3", 0], ["Ge", "1a", 0, 0, 0], ["Te", "6k", 0.3508, 0, 0.2643]], "relaxed_in": "r²SCAN+rVV10", "starting_structure": "a calculated one from the Alexandria database"}, "ground_state": {"method": "r²SCAN+rVV10", "program": "dft", "energy_above_hull_meV_per_atom": 62, "magnetic_order": "antiferromagnetic"}, "notes_on_the_results": {"notes": ["The plasma frequency is 2.49 eV in the ab plane and 2.42 along c, with a root mean square of 2.46. On their own k-mesh, these sums have 0.48 states per eV and atom at the Fermi level.", "The resistivity times λ is 30.3 × 10⁻¹⁶ Ω m² in the ab plane and 33.6 along c, with a harmonic mean of 31.3.", "The remaining notes are on the crystal's structure and ground state.", "The Cr ions lie on a symmetry axis and, by a rough count from the net moment, may have their d level partly filled. Uniform strains that split it led to no clearly lower state, but no run started from a Jahn–Teller distortion that alternates from ion to ion. So r²SCAN+rVV10 could have missed a gap that needs such a distortion, or an order of the orbitals or charges."]}, "run_times": {"this_property": ["r²SCAN+rVV10 single point with band energies, 10 runs (18 atoms, 245 k-points, spin-polarised): from 32 s (bands at 32 k-points) to 2.8 min (bands at 494 k-points) on 16 vCPUs (AMD EPYC), summing to 16 min.", "BoltzTraP2, band interpolation and Boltzmann transport, 5 runs (18 atoms, 18 bands): from 3 s (32 irreducible k-points) to 10 s (988 irreducible k-points) on 4 vCPUs (AMD EPYC), summing to 25 s.", "Together these used 4.4 vCPU-hours."]}}